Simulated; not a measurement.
{"formula": "HgTe", "space_group": "P3_221", "property": "point defect", "of": {"defect": "interstitial H"}, "method": {"name": "HSE06 supercell at one k-point, with the atoms held where r²SCAN+rVV10 left them after a search in PBEsol, and corrected for its size", "program": "VASP 6.6.1, with our DFT code for the band gap and the permittivities, and pydefect 0.10.1 for the correction", "known_error": "Hydrogen's levels were 0.09 eV from measured ones on average in eight semiconductors."}, "notes": ["Charges from +1 to −1 were calculated, in a supercell of 54 atoms whose images lie 13.0 Å apart. There, at one mean-value k-point, away from Γ, VASP relaxed ten defect structures with PBEsol, and then, with r²SCAN+rVV10, the best at each charge that the defect held. A relaxation stops, often at its first step in the second functional, once it is predicted to gain under 4 meV more in the first or 8 meV in the second, and that gain is counted. One that runs out of steps may have up to 50 meV left. The size correction (after Kumagai and Oba) uses a static permittivity of 28 to 42 by axis.", "Only the nearest neighbours are listed, so longer bonds may be left out.", "A shallow level's depth isn't the hybrid's own, since the model takes its mass and permittivity from the study in r²SCAN.", "The remaining notes are on the crystal's structure and ground state.", "Without spin–orbit coupling, a narrow gap in r²SCAN+rVV10 of a compound of Sb, Te, Hg or Tl can be too wide as well as too narrow."], "values": {"host_band_gap_eV": 0.95, "stable_charges": [1, 0], "transition_levels": [{"charges": "+1/0", "above_valence_band_eV": 0.95, "below_conduction_band_eV": 0.0, "kind": "shallow donor"}]}, "structure": {"cell": {"a": 4.558, "c": 10.284}, "sites": [["Hg", "3a", 0.3374, 0, "2/3"], ["Te", "3b", 0.4695, 0, "1/6"]], "relaxed_in": "r²SCAN+rVV10", "starting_structure": "a calculated one from the Materials Project"}, "ground_state": {"method": "r²SCAN+rVV10", "program": "our DFT code", "energy_above_hull_meV_per_atom": 9, "magnetic_order": "none"}, "notes_on_the_results": {"notes": ["VASP then ran HSE06 on three of the defect's structures and on the perfect cell, with the atoms held. Those are the states that were stable in r²SCAN or might become so, and the hybrid hasn't tested any other charge. The valence-band top is the perfect cell's highest level, moved by r²SCAN's step from its k-point to the true top, and the gap of 1.0 eV is HSE06's by our DFT code. These values leave out spin–orbit coupling, which narrows the ground state's gap by 0.04 eV.", "As the Fermi level rises through the gap, the defect's charge goes from +1 to 0. (+1/0) is shallow: no deeper state of its electron was found, and a hydrogen-like model with a calculated band mass of 0.34 free-electron masses binds it by under 0.01 eV. No negative state was found to be stable in the gap (though the crossing (+1/−1) lies only 0.03 eV inside the conduction band).", "Counting from the valence-band top, the study from r²SCAN+rVV10's energies, in the same gap, has (+1/−1) at 0.81 eV.", "At a charge of +1, it has 1 Te at 1.69 Å.", "The remaining notes are on the crystal's structure and ground state.", "The crystal lies 9 meV per atom above another structure of this formula, a measured one (COD 1537778) in space group F-43m."]}, "run_times": {"this_property": ["Our DFT code, r²SCAN single point, 2 runs (6 atoms): 9 s (75 k-points) and 18 s (243 k-points) on 4 vCPUs (Intel Xeon Platinum 8488C).", "Our DFT code, r²SCAN single point with band energies, 3 runs (6 atoms, 144 k-points): from 12 s (bands at 18 k-points) to 29 s (bands at 113 k-points) on 4 vCPUs, summing to 59 s.", "Our DFT code, HSE06 single point with band energies (6 atoms, 108 k-points, bands at 4 k-points): 56 s on 16 vCPUs (AMD EPYC).", "Our DFT code, r²SCAN DFPT Γ-point phonons, permittivity and Born charges with their ground state (6 atoms, 144 k-points, 576-point k-mesh for the density and further k-points of its own for the field's response): 76 s on 16 vCPUs (AMD EPYC).", "pydefect, finite-size charge corrections, 12 runs: 1 to 3 s each on 4 vCPUs (AMD EPYC), summing to 27 s.", "Its runs, timed or not, include those on the perfect crystal, and the semilocal search for the defect's structures."]}}